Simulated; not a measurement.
{"formula": "K2CaSnTe4", "space_group": "I-42m", "property": "band gap", "method": {"name": "HSE06, without phonons or spin–orbit coupling, but for the values that name the coupling", "program": "dft", "known_error": "In our tests on 150 semiconductors to which it gave 1 to 4 eV, HSE06 missed the measured gap by 0.3 eV on average, and was up to about 1 eV too narrow in ionic ones."}, "notes": ["The change that spin–orbit coupling makes to the gap is from HSE06 made self-consistent with it.", "In our tests on 16 gaps under 4 eV, HSE06 with the coupling was 0.2 eV narrower than measured on average, and it can be 1 eV narrower in an ionic crystal.", "Coordinates of k are in the reciprocal axes of the conventional cell."], "structure": {"cell": {"a": 8.534, "c": 7.705}, "sites": [["K", "4c", 0, 0.5, 0], ["Ca", "2a", 0, 0, 0], ["Sn", "2b", 0, 0, 0.5], ["Te", "8i", 0.1835, 0.1835, 0.2822]], "relaxed_in": "r²SCAN+rVV10", "starting_structure": "a calculated one, made by putting other elements into a structure from the Materials Project or the Crystallography Open Database and relaxing it with the learned potential PET-OMat"}, "values": {"band_gap_eV": 1.76, "gap_type": "direct", "valence_top_at": "zone-boundary point k = (1, 0, 0)", "conduction_bottom_at": "zone-boundary point k = (1, 0, 0)", "least_direct_gap_eV": 1.76, "band_gap_with_spin_orbit_eV": 1.66, "gap_type_with_spin_orbit": "indirect", "least_direct_gap_with_spin_orbit_eV": 1.7}, "ground_state": {"method": "r²SCAN+rVV10", "program": "dft", "energy_above_hull_meV_per_atom": 31, "band_gap_eV": 1.32, "band_gap_with_spin_orbit_eV": 1.26, "magnetic_order": "none"}, "run_times": {"this_property": ["HSE06 single point with band energies (8 atoms, 4×4×4 k-mesh, bands at 1 k-point): 28 s on 16 vCPUs (AMD EPYC).", "HSE06 single point with band energies (8 atoms, 3×3×3 k-mesh, bands at 2 k-points): 18 s on 16 vCPUs (Intel Xeon).", "HSE06+SOC single point with band energies (8 atoms, 3×3×3 k-mesh, bands at 2 k-points): 3.2 min on 16 vCPUs (Intel Xeon).", "Together these used 64 vCPU-minutes."]}}